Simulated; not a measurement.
{"formula": "Ba2MgPd4Sb3", "space_group": "P-4m2", "property": "Bader charges", "method": {"name": "r²SCAN, with Bader's analysis of the density", "program": "our DFT code", "known_error": "In our tests on over 100 crystals, our DFT code's and VASP's mean charges of an element differed by 0.01 e in the median, and by about 0.3 e at most, in perchlorates, where our DFT code's match a calculation with all the electrons."}, "notes": ["Sites are numbered by element in the order of the structure's list, and are given only where an element's atoms differ by 0.05 e or more.", "A Bader charge is not an oxidation state: in a salt it's usually smaller, and in an alloy it also counts how the atoms share the space.", "Our own script averages the atoms' charges, and gives any maximum of the density on a bond between two like atoms of a non-metal or metalloid to those atoms.", "Electrons between the atoms, as in an electride, count as an atom's unless the density has a maximum there.", "The values leave out spin–orbit coupling."], "structure": {"cell": {"a": 4.705, "c": 10.85}, "sites": [["Ba", "2g", 0, 0.5, 0.2576], ["Mg", "1a", 0, 0, 0], ["Pd", "1c", 0.5, 0.5, 0.5], ["Pd", "1d", 0, 0, 0.5], ["Pd", "2g", 0, 0.5, 0.8758], ["Sb", "1b", 0.5, 0.5, 0], ["Sb", "2g", 0, 0.5, 0.6248]], "relaxed_in": "r²SCAN", "starting_structure": "a calculated one from the Alexandria database"}, "values": {"mean_charges_e": {"Ba": 1.27, "Mg": 1.48, "Pd": -0.84, "Sb": -0.21}, "charges_of_unlike_sites_e": {"Pd1": -0.52, "Pd2": -0.52, "Pd3": -1.17, "Sb1": -0.38, "Sb2": -0.13}, "mean_basin_volumes_Å3": {"Ba": 26.1, "Mg": 7.8, "Pd": 24.8, "Sb": 27.0}}, "ground_state": {"method": "r²SCAN", "program": "our DFT code", "energy_above_hull_meV_per_atom": 19, "magnetic_order": "none"}, "run_times": {"this_property": ["Our DFT code, r²SCAN single point with Bader charges (10 atoms, 384 k-points): 51 s on 4 vCPUs (AMD EPYC)."]}}